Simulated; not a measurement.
{"formula": "NaLuZn2F8", "space_group": "I422", "property": "orbital make-up of the electronic states", "method": {"name": "r²SCAN, with Löwdin's projections of the states", "program": "our DFT code", "known_error": "In our tests on 61 crystals, our DFT code and VASP agreed within 0.05 eV on a centre and 1 point on a share nine times in ten, but another choice of orbitals often changes a share by 10 to 60% of itself, and typically moves a centre by 0.1 eV, or by 0.3 for an early metal's d and 0.7 for a metal's p."}, "notes": ["Our DFT code projects the states on free atoms' orbitals, made orthogonal by Löwdin's method, and our own script averages over energy, so counts and shares are approximate.", "A shell's centre is the mean energy of the middle 80% of its filled states, over all its element's atoms, and its marks are the means around their 10% and 90% points. Its count includes its share of the bonds, so a formally empty shell has one too.", "What a shell has below the lowest energy that is counted, as in the 2s bands of N, O and F, is left out, so its count can be short.", "In our tests against measurement (in arXiv:1505.05245 and arXiv:2007.11150), r²SCAN put the d states of Zn and Cd 1.6 to 3.2 eV too high.", "Energies are from the valence-band top, and states are counted down to −12 eV, or −17 for Zn 3d. A shell may have gaps between its marks, so its centre is a mean and needn't be a level. Weight in a distant band can pull a mark far out, and the centre too.", "The shares of the highest filled and the lowest empty state are means over any states that are degenerate with them. Those within 0.3 eV can differ, since a flatter band nearby can outweigh that state.", "The d shell of Lu is wide enough to take in part of the neighbours' states, so its weight in the filled states can be too high.", "r²SCAN puts Lu's filled 4f levels too high, so their centre is too shallow, and their share of the highest filled states can be too high.", "These states are calculated without spin–orbit coupling, which would split Lu 4f.", "The remaining notes are on the crystal's structure and ground state.", "The gap of a halide in r²SCAN is typically 25 to 35% too narrow, by our tests."], "caution": "Some of these results are doubtful; see the notes after them.", "values": {"filled_shells": {"Lu 5d": {"electrons_per_atom": 0.9, "centre_eV": -3.43, "lower_mark_eV": -4.9, "upper_mark_eV": -1.8}, "Lu 4f": {"electrons_per_atom": 14.0, "centre_eV": -0.89, "lower_mark_eV": -1.5, "upper_mark_eV": -0.7}, "Zn 3d": {"electrons_per_atom": 9.9, "centre_eV": -3.41, "lower_mark_eV": -4.8, "upper_mark_eV": -1.3}, "F 2p": {"electrons_per_atom": 5.7, "centre_eV": -2.63, "lower_mark_eV": -4.6, "upper_mark_eV": -1.1}}, "shares_within_0.3_eV_of_the_valence_band_top_percent": {"F 2p": 56, "Zn 3d": 30, "Lu 4f": 13, "the rest": 1}, "shares_within_0.3_eV_of_the_conduction_band_bottom_percent": {"F 2p": 7, "Zn 3d": 1, "the rest": 93}, "shares_of_the_highest_filled_state_percent": {"F 2p": 57, "Zn 3d": 28, "Lu 4f": 14, "the rest": 1}, "shares_of_the_lowest_empty_state_percent": {"F 2p": 5, "Zn 3d": 1, "the rest": 94}}, "structure": {"cell": {"a": 5.287, "c": 10.309}, "sites": [["Na", "2a", 0, 0, 0], ["Lu", "2b", 0, 0, 0.5], ["Zn", "4d", 0, 0.5, 0.25], ["F", "16k", 0.1828, 0.2952, 0.6227]], "relaxed_in": "r²SCAN", "starting_structure": "a calculated one, made by putting other elements into a structure from the Materials Project or the Crystallography Open Database and relaxing it with the learned potential PET-OMat"}, "ground_state": {"method": "r²SCAN", "program": "our DFT code", "energy_above_hull_meV_per_atom": 48, "magnetic_order": "none"}, "notes_on_the_results": {"notes": ["The rest of the states lies in shells that aren't named, such as most elements' outer s, or in no orbital, as between the atoms. At the conduction-band bottom it is so large that the named shells are a poor description. Most metals' empty p shells aren't projected on, so their neighbours' counts and shares take in part of that weight."]}, "run_times": {"this_property": ["Our DFT code, r²SCAN single point with density of states (12 atoms, 6×6×6 k-mesh, 12×12×12 k-mesh for the density of states): 27 s on 16 vCPUs (Intel Xeon)."]}}